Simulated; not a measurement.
{"series": "Knocking atoms off bare Si(100), with buckled dimers (p(2×2)), then modified (added HCl: 1 in the cell, or 0.8 per nm²), along the normal", "what_changes": "the kicked atoms", "about": "These values are gathered from the members' own records, and the series may have further members that aren't given here. A pair of members is compared in the methods that have both. The methods disagree on it if two put it in opposite orders, each by more than any stated margin, and it's otherwise too close to tell if one is within that margin. Signs are counted likewise. A percentage is null where the mean size is within the margin. Agreement between methods doesn't show that they're right.", "quantities": [{"quantity": "the least kick that takes it off, in eV", "methods_and_checks": ["Molecular dynamics in r²SCAN in VASP, on few k-points, with each threshold found to within 3%. Where surfaces are compared, each has one site, chosen for its few bonds to the host, and beside a foreign atom if any is. It needn't be the easiest site. A group's atoms all get the same velocity, and the threshold for a recoil of just one of them could be quite different. A sample was searched again in other functionals. Three thresholds in r²SCAN were checked against electron-beam damage. A threshold's largest part is the energy to free an atom, which was checked by 24 elements' cohesive energies, without zero-point or spin–orbit terms. In r²SCAN those are a mean of 0.36 eV (6%) off, and the differences between elements 0.51 eV (25%), of which 94% have the right sign. The three thresholds meet the marks that were set beforehand, but those differences miss theirs, of 20%, so a comparison between elemental solids is rough."], "members": [{"member": "Cl from atom 72, with 1 bond to Si", "r²SCAN": 4.95}, {"member": "H from atom 73, with 1 bond to Si", "r²SCAN": 3.59}, {"member": "SiCl from atom 66, with 3 bonds to Si", "r²SCAN": 8.94}]}, {"quantity": "the frozen removal energy, in eV", "methods_and_checks": ["In VASP, on few k-points. The energy to take the kicked atoms far away with every atom frozen, theirs and the slab's, as single points on the r²SCAN structure. The slab and the free atoms are each neutral, and each the lowest that a few starting spins led to. The other methods start from r²SCAN's electronic states, and only rVV10 has long-range dispersion. Nothing relaxes, so it's more than a desorption energy. It can't be measured."], "members": [{"member": "Cl from atom 72, with 1 bond to Si", "r²SCAN": 4.11, "r²SCAN+rVV10": 4.2, "PBEsol": 4.35, "RPBE": 3.87, "HSE06": 4.13}, {"member": "H from atom 73, with 1 bond to Si", "r²SCAN": 3.48, "r²SCAN+rVV10": 3.49, "PBEsol": 3.47, "RPBE": 3.32, "HSE06": 3.47}, {"member": "SiCl from atom 66, with 3 bonds to Si", "r²SCAN": 6.35, "r²SCAN+rVV10": 6.56, "PBEsol": 6.3, "RPBE": 5.56, "HSE06": 6.42}], "agreement": {"margin": 0.1, "all methods": {"on_each_member's_sign": {"agree": 3, "disagree": 0}, "on_each_pair's_order": {"agree": 3, "disagree": 0}}, "r²SCAN+rVV10 against r²SCAN": {"on_each_member's_sign": {"agree": 3, "disagree": 0}, "on_each_pair's_order": {"agree": 3, "disagree": 0}, "mean_difference": 0.103, "mean_absolute_difference_as_percent_of_the_mean_size": 2.2, "mean_absolute_difference_in_changes_between_members_as_percent_of_their_mean_size": 7.0}, "PBEsol against r²SCAN": {"on_each_member's_sign": {"agree": 3, "disagree": 0}, "on_each_pair's_order": {"agree": 3, "disagree": 0}, "mean_difference": 0.06, "mean_absolute_difference_as_percent_of_the_mean_size": 2.2, "mean_absolute_difference_in_changes_between_members_as_percent_of_their_mean_size": 10.1}, "RPBE against r²SCAN": {"on_each_member's_sign": {"agree": 3, "disagree": 0}, "on_each_pair's_order": {"agree": 3, "disagree": 0}, "mean_difference": -0.397, "mean_absolute_difference_as_percent_of_the_mean_size": 8.5, "mean_absolute_difference_in_changes_between_members_as_percent_of_their_mean_size": 22.0}, "HSE06 against r²SCAN": {"on_each_member's_sign": {"agree": 3, "disagree": 0}, "on_each_pair's_order": {"agree": 3, "disagree": 0}, "mean_difference": 0.0267, "mean_absolute_difference_as_percent_of_the_mean_size": 0.7, "mean_absolute_difference_in_changes_between_members_as_percent_of_their_mean_size": 2.8}}}]}